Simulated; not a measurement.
{"formula": "YCu2", "space_group": "Imma", "property": "plasma frequency and Fermi velocity", "method": {"name": "r²SCAN", "program": "The DFT code and BoltzTraP2 26.3.1", "known_error": "In our tests on 28 metals, its plasma frequencies missed the measured ones by 13% in the median and were mostly too high, most of all in the magnets Fe and FeSn, at 1.7 and 2.6 times the measured."}, "notes": ["BoltzTraP2 interpolated the bands from 832 irreducible k-points. The sums over the Fermi surface are at 300 K, without spin–orbit coupling. The plasma frequency is Drude's, unscreened. All electrons are taken to have one mean free path λ, which isn't calculated. Correlations that make electrons heavier are left out."], "caution": "The crystal's structure or ground state is in some doubt; see the notes after the results.", "values": {"plasma_frequency_eV": 4.2, "rms_fermi_velocity_1e5_m_per_s": 4.42, "resistivity_times_mean_free_path_1e-16_ohm_m2": 13.9, "lowest_plasma_frequency_eV": 3.66, "highest_plasma_frequency_eV": 5.1, "resistivity_times_mean_free_path_along_best_axis_1e-16_ohm_m2": 10.3, "resistivity_times_mean_free_path_along_worst_axis_1e-16_ohm_m2": 17.2}, "structure": {"cell": {"a": 4.294, "b": 6.83, "c": 7.214}, "sites": [["Y", "4e", 0, 0.25, 0.0446], ["Cu", "8h", 0, 0.0539, 0.6651]], "relaxed_in": "r²SCAN", "starting_structure": "a measured one from the Crystallography Open Database"}, "ground_state": {"method": "r²SCAN", "program": "dft", "energy_above_hull_meV_per_atom": 0, "magnetic_order": "none"}, "notes_on_the_results": {"notes": ["The plasma frequency is 5.10 eV along a, 3.67 along b and 3.66 along c, with a root mean square of 4.20.", "The resistivity times λ is 10.3 × 10⁻¹⁶ Ω m² along a, 16.3 along c and 17.2 along b, with a harmonic mean of 13.9.", "The remaining notes are on the crystal's structure and ground state.", "Learned potentials relaxed some other structures of this formula and put them higher, and DFT didn't calculate them, so one may still be lower."]}, "run_times": {"this_property": ["r²SCAN single point with band energies (6 atoms, 500 k-points, bands at 136 k-points): 23 s on 4 vCPUs (AMD EPYC).", "r²SCAN single point with band energies, 4 runs (6 atoms, 500 k-points): from 5 s (bands at 320 k-points) to 11 s (bands at 317 k-points) on 16 vCPUs, summing to 31 s.", "BoltzTraP2, band interpolation and Boltzmann transport, 3 runs (6 atoms, 5 bands): from 6 s (136 irreducible k-points) to 8 s (832 irreducible k-points) on 4 vCPUs (AMD EPYC), summing to 20 s.", "Together these used 11 vCPU-minutes."]}}